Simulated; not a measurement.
{"formula": "BiSbF8", "space_group": "P2_1/m", "property": "electronic permittivity and Born charges", "method": {"name": "HSE06 perturbation theory, with the ions held, on the structure from r²SCAN+rVV10", "program": "dft", "known_error": "In our tests of HSE06 on 19 crystals without moments, the electronic permittivity was typically 2% from the measured one, and at worst 35% too low."}, "notes": ["The indices and the reflectance, at normal incidence, hold well below the gap and above the vibrations, and the polarisability is by Clausius and Mossotti's relation. A single permittivity is a mean over directions, and the single index and the reflectance follow from the mean electronic permittivity. The principal indices are listed lowest first, and the birefringence is their spread.", "Tensors have x along a and y in the plane of a and b, and a Born tensor is that of the atom at its site's listed position, with a row for each direction of the field. An element's sites are numbered in the structure's order.", "The structure's stability wasn't tested in HSE06.", "The values leave out spin–orbit coupling.", "The remaining notes are on the crystal's structure and ground state.", "Without spin–orbit coupling, the gap in r²SCAN+rVV10 of a compound of Pb, Bi or Po can be far wider than the real one, as it is in PbTe and Bi₂Te₃.", "With spin–orbit coupling a gap in r²SCAN+rVV10 is usually too narrow, so it needn't be nearer the real one than the gap without."], "caution": "The crystal's structure or ground state is in some doubt; see the notes after the results.", "values": {"electronic_permittivity": 2.43, "refractive_index": 1.56, "principal_refractive_indices": [1.527, 1.544, 1.6], "birefringence": 0.073, "reflectance_below_the_gap": 0.047, "electronic_polarisability_Å3_per_formula_unit": 11.0, "electronic_permittivity_tensor": [[2.35, 0, -0.02], [0, 2.56, 0], [-0.02, 0, 2.36]], "born_charges_e": [{"site": "Bi", "mean": 4.3, "tensor": [[3.87, 0, -0.27], [0, 5.32, 0], [-0.12, 0, 3.72]]}, {"site": "Sb", "mean": 4.43, "tensor": [[4.39, 0, 0.32], [0, 4.3, 0], [-0.02, 0, 4.6]]}, {"site": "F1", "mean": -1.09, "tensor": [[-1.39, 0, 0.56], [0, -0.73, 0], [0.72, 0, -1.15]]}, {"site": "F2", "mean": -0.82, "tensor": [[-1.08, 0, 0.09], [0, -0.63, 0], [0.11, 0, -0.75]]}, {"site": "F3", "mean": -1.02, "tensor": [[-1.34, 0, -0.63], [0, -0.63, 0], [-0.44, 0, -1.1]]}, {"site": "F4", "mean": -1.17, "tensor": [[-0.68, 0, -0.33], [0, -0.6, 0], [-0.54, 0, -2.24]]}, {"site": "F5", "mean": -1.3, "tensor": [[-1.05, 0.44, -0.03], [0.67, -2.09, -0.54], [-0.03, -0.38, -0.75]]}, {"site": "F6", "mean": -1.02, "tensor": [[-0.83, -0.34, 0.16], [-0.33, -1.42, 0.25], [0.18, 0.27, -0.79]]}]}, "structure": {"cell": {"a": 6.265, "b": 6.631, "c": 7.128, "beta": 105.08}, "sites": [["Bi", "2e", 0.0764, 0.25, 0.4198], ["Sb", "2e", 0.6902, 0.25, 0.8118], ["F", "2e", -0.0454, 0.25, 0.7208], ["F", "2e", 0.446, 0.25, -0.0863], ["F", "2e", 0.506, 0.25, 0.5545], ["F", "2e", 0.8831, 0.25, 0.0679], ["F", "4f", 0.1954, 0.5309, 0.6088], ["F", "4f", 0.2868, 0.4659, 0.1986]], "relaxed_in": "r²SCAN+rVV10", "starting_structure": "a guess, made by putting other elements into another crystal's structure, and relaxing or resizing it with learned potentials"}, "ground_state": {"method": "r²SCAN+rVV10", "program": "dft", "energy_above_hull_meV_per_atom": 0, "magnetic_order": "none"}, "notes_on_the_results": {"notes": ["Light that passes straight through the layers has indices of 1.541 and 1.600, which differ by 0.059.", "The remaining notes are on the crystal's structure and ground state.", "The crystal's relaxation moved far from the starting structure.", "An estimate puts this formula's other structure higher. It rests on a stored DFT result in the DFT code's r²SCAN+D4, shifted by a fit to the scale of the DFT code's r²SCAN+rVV10. Only the shift depends on a structure that a learned potential relaxed."]}, "run_times": {"this_property": ["HSE06 single point (20 atoms, 12 k-points): 15 s on 16 vCPUs (Intel Xeon).", "HSE06 DFPT permittivity and Born charges with their ground state (20 atoms, 12 k-points, further k-points of its own for the field's response): 92 s on 16 vCPUs (Intel Xeon).", "Together these used 29 vCPU-minutes."]}}